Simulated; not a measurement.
{"formula": "Fe5Pt3", "space_group": "Cmmm", "property": "relaxed structure and formation energy", "method": {"name": "r²SCAN", "program": "dft", "known_error": "On magnetic metals in our tests, it missed measured formation enthalpies by 0.08 eV per atom and volumes by 2% on average. Its competing phases and elements may have used one too. Put on one zero, their energies agreed within 0.13 meV per atom in nine of ten, but about one magnetic run in fifty ended in another state."}, "notes": ["A learned potential took the relaxation's first steps, and DFT finished it. No distortion of lower symmetry was looked for, except any that an order of spins or orbitals brings, so the crystal may be unstable against one.", "The values with spin–orbit coupling rest on a further run, with no atom moved and the spins started along c. All the others leave it out.", "The hull is built from a list of measured and predicted phases of these elements, in the same method. Most of those were relaxed by a learned potential and then loosely by DFT, which in a few left the potential's cell as it was.", "In our tests the cohesive energies of 22 transition metals missed by 0.4 eV per atom on average, and a compound carries its elements' errors in proportion.", "The states at the Fermi level are averaged over about 0.1 eV.", "A label such as Fe1 counts that element's sites, in the structure's order.", "The formation energy is relative to ferromagnetic bcc Fe and fcc Pt.", "Our list of phases has no other structure of this formula, so none was compared.", "r²SCAN puts the magnetic metals Cr, Fe and Co too low in energy beside many of their compounds, so one that has been made can seem unstable, most of all where that element is among its competing phases. In our tests, the formation energies of CoSb, Co₂P, Zr₂Co, HfCo₂, FeGe, FeSi and Cr₃Si lay about 0.1 to 0.2 eV per atom above measured ones, but those of Pt's alloys with Cr or Fe (CrPt₃, FePt, FePt₃ and Fe₃Pt) lay about as far below.", "r²SCAN can give a metal moments that are too large, or that the real one lacks, and can choose the wrong order."], "values": {"formation_energy_eV_per_atom": -0.242, "energy_above_hull_meV_per_atom": 32, "cohesive_energy_eV_per_atom": 5.29, "band_gap_eV": 0.0, "states_at_fermi_level_per_eV_per_atom": 0.55, "unenhanced_sommerfeld_coefficient_mJ_per_K2_per_mol_of_atoms": 1.3, "density_g_per_cm3": 13.22, "volume_Å3_per_atom": 13.57, "magnetic_order": "ferromagnetic", "kind_of_order_is_decided_in_this_method": true, "net_moment_μB_per_formula_unit": 16.48, "formation_energy_with_spin_orbit_eV_per_atom": -0.234, "band_gap_with_spin_orbit_eV": 0.0, "states_at_fermi_level_with_spin_orbit_per_eV_per_atom": 0.59, "dimensions_of_bonding": 3, "is_polar": false, "nearest_neighbours_Å": {"Fe–Pt": 2.6, "Fe–Fe": 2.66}, "neighbours": {"Fe1": "4 Pt at 2.60 Å and 8 Fe (4 at 2.66 and 4 at 2.76 Å) [cuboctahedron]", "Fe2": "6 Fe (2 at 2.66 and 4 at 2.67 Å) and 6 Pt (2 at 2.66 and 4 at 2.71 Å) [cuboctahedron]", "Fe3": "6 Pt (2 at 2.64, 2 at 2.65 and 2 at 2.68 Å) and 6 Fe (4 at 2.67 and 2 at 2.76 Å) [cuboctahedron]", "Pt1": "8 Fe (4 at 2.65 and 4 at 2.66 Å) and 4 Pt at 2.75 Å [cuboctahedron]", "Pt2": "10 Fe at 2.60 to 2.71 Å and 2 Pt at 2.75 Å [cuboctahedron]"}, "lowest_mixture_of_other_formulas": [{"formula": "Fe3Pt", "space_group": "Pm-3n", "share_of_atoms": 0.5, "formation_energy_eV_per_atom": -0.207, "structure_is_from": "Alexandria"}, {"formula": "FePt", "space_group": "P4/mmm", "share_of_atoms": 0.5, "formation_energy_eV_per_atom": -0.341, "structure_is_from": "the Materials Project"}], "energy_above_that_mixture_meV_per_atom": 32}, "structure": {"cell": {"a": 7.597, "b": 7.423, "c": 3.85}, "sites": [["Fe", "2a", 0, 0, 0], ["Fe", "4e", 0.25, 0.25, 0], ["Fe", "4h", 0.2601, 0, 0.5], ["Pt", "2b", 0.5, 0, 0], ["Pt", "4j", 0, 0.2362, 0.5]], "relaxed_in": "r²SCAN", "before_relaxation": {"source": "a calculated one from the Alexandria database", "space_group": "Cmmm", "cell": {"a": 7.562, "b": 7.562, "c": 3.816}, "sites": [["Fe", "2a", 0, 0, 0], ["Fe", "4e", 0.25, 0.25, 0], ["Fe", "4h", 0.2546, 0, 0.5], ["Pt", "2b", 0.5, 0, 0], ["Pt", "4j", 0, 0.2393, 0.5]]}}, "notes_on_the_results": {"notes": ["The Fe₃Pt in the mixture lies 52 meV per atom below a measured form, which is in space group Pm-3m (COD 1523353).", "The relaxed crystal is itself among the listed phases, one from Alexandria."]}, "run_times": {"relaxation_and_ground_state": ["The learned potential PET-OMat, first guess at the structure, which DFT may not use (8 atoms): 12 s on 4 vCPUs (Intel Xeon).", "r²SCAN single point, 21 runs: from 5 s (8 atoms, 90 k-points, spin-polarised) to 2.5 min (16 atoms, 224 k-points, spin-polarised, light settings) on 4 vCPUs, summing to 18 min.", "r²SCAN single point (8 atoms, 448 k-points, spin-polarised, light settings): 19 s on 16 vCPUs (AMD EPYC).", "r²SCAN relaxation, 5 runs (spin-polarised): from 30 s (8 atoms, 350 k-points, 7 steps) to 1.8 min (16 atoms, 200 k-points, 8 steps) on 4 vCPUs, summing to 4.8 min.", "r²SCAN single point (8 atoms, 448 k-points, spin-polarised, light settings): 91 s on 4 vCPUs (Intel Xeon Platinum 8259CL).", "r²SCAN single point with band energies (8 atoms, 800 k-points, bands at 329 k-points, spin-polarised): 60 s on 4 vCPUs (Intel Xeon 6975P-C).", "r²SCAN single point with density of states (8 atoms, 216 k-points, 1,728-point k-mesh for the density of states, spin-polarised): 38 s on 4 vCPUs (Intel Xeon Platinum 8259CL).", "r²SCAN+SOC single point with density of states (8 atoms, 216 k-points, 1,728-point k-mesh for the density of states): 20 min on 4 vCPUs (Intel Xeon Platinum 8259CL).", "Together these used 3.2 vCPU-hours."]}}